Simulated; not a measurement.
{"formula": "ScMgAg2", "space_group": "P4/mmm", "property": "relaxed structure and formation energy", "method": {"name": "r²SCAN", "program": "dft", "known_error": "On alloys and other crystals with few anions or none in our tests, it missed measured formation enthalpies by 0.05 eV per atom and volumes by 1.5% on average. Its competing phases and elements may have used any of our builds. Put on one zero, their energies agreed within 0.13 meV per atom in nine of ten, but about one magnetic run in fifty ended in another state."}, "notes": ["A learned potential took the relaxation's first steps, and DFT finished it. No distortion of lower symmetry was looked for, except any that an order of spins or orbitals brings, so the crystal may be unstable against one.", "The hull is built from a list of measured and predicted phases of these elements, in the same method. Most of those were relaxed by a learned potential and then loosely by DFT, which in a few left the potential's cell as it was.", "In our tests the cohesive energies of 22 transition metals missed by 0.4 eV per atom on average, and a compound carries its elements' errors in proportion.", "The states at the Fermi level are averaged over about 0.1 eV.", "The formation energy is relative to hcp Sc (ferromagnetic in r²SCAN, unlike the real metal; the moments lower that metal by about 40 meV per Sc atom), hcp Mg and fcc Ag."], "values": {"formation_energy_eV_per_atom": -0.24, "energy_above_hull_meV_per_atom": 24, "cohesive_energy_eV_per_atom": 3.11, "band_gap_eV": 0.0, "states_at_fermi_level_per_eV_per_atom": 0.54, "unenhanced_sommerfeld_coefficient_mJ_per_K2_per_mol_of_atoms": 1.26, "density_g_per_cm3": 6.2, "volume_Å3_per_atom": 19.08, "magnetic_order": "none", "dimensions_of_bonding": 3, "is_polar": false, "nearest_neighbours_Å": {"Mg–Ag": 2.91, "Sc–Ag": 2.93}, "neighbours": {"Sc": "8 Ag at 2.93 Å, 4 Sc at 3.37 Å and 2 Mg at 3.37 Å", "Mg": "8 Ag at 2.91 Å, 4 Mg at 3.37 Å and 2 Sc at 3.37 Å", "Ag": "4 Mg at 2.91 Å, 4 Sc at 2.93 Å and 6 Ag (1 at 3.34, 4 at 3.37 and 1 at 3.40 Å)"}, "lowest_mixture_of_other_formulas": [{"formula": "Sc2MgAg3", "space_group": "P4/mmm", "share_of_atoms": 0.75, "formation_energy_eV_per_atom": -0.248, "structure_is_from": "Alexandria"}, {"formula": "MgAg", "space_group": "Pm-3m", "share_of_atoms": 0.25, "formation_energy_eV_per_atom": -0.211, "structure_is_from": "the Materials Project"}], "energy_above_that_mixture_meV_per_atom": -1}, "structure": {"cell": {"a": 3.365, "c": 6.74}, "sites": [["Sc", "1a", 0, 0, 0], ["Mg", "1b", 0, 0, 0.5], ["Ag", "2h", 0.5, 0.5, 0.2525]], "relaxed_in": "r²SCAN", "before_relaxation": {"source": "a calculated one from the Open Quantum Materials Database", "space_group": "P4/mmm", "cell": {"a": 3.371, "c": 6.775}, "sites": [["Sc", "1a", 0, 0, 0], ["Mg", "1b", 0, 0, 0.5], ["Ag", "2h", 0.5, 0.5, 0.2529]]}}, "notes_on_the_results": {"notes": ["The crystal lies 24 meV per atom above another structure of this formula, one from the Materials Project in space group Fm-3m. That structure has a formation energy of −0.263 eV per atom and 18.9 Å³ per atom, and is listed with 4 atoms in its primitive cell. On its own mesh of k-points, that structure's gap is zero in r²SCAN.", "No lower state came from starting with parallel or opposed spins."]}, "run_times": {"relaxation_and_ground_state": ["The learned potential PET-MAD, first guess at the structure, which DFT may not use (4 atoms): 31 s on 4 vCPUs (AMD EPYC).", "r²SCAN single point, 11 runs: from 6 s (4 atoms, 432 k-points, light settings) to 21 s (8 atoms, 216 k-points, spin-polarised, light settings) on 4 vCPUs (Intel Xeon), summing to 1.9 min.", "r²SCAN relaxation (4 atoms, 486 k-points, 5 steps): 16 s on 4 vCPUs (Intel Xeon).", "r²SCAN relaxation (4 atoms, 2,744 k-points, 7 steps): 17 s on 16 vCPUs (Intel Xeon).", "r²SCAN single point with band energies (4 atoms, 512 k-points, bands at 270 k-points): 12 s on 4 vCPUs (Intel Xeon).", "Together these used 16 vCPU-minutes."]}}